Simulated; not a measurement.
{"formula": "Al2GeTe4", "space_group": "I-4", "property": "Seebeck coefficient against doping and temperature", "of": {"carriers": "holes"}, "method": {"name": "Boltzmann equation at a constant relaxation time, on HSE06's bands with spin–orbit coupling, as our own script fitted them to its levels and r²SCAN's", "program": "The DFT code and BoltzTraP2 26.3.1", "known_error": "In our tests on 16 doped crystals with gaps under 1 eV in r²SCAN, it missed 66 measured coefficients by 20 μV/K in the median, and nine in ten by under 70."}, "notes": ["BoltzTraP2 interpolated the bands from 418 k-points that symmetry leaves distinct, and misses further points near the edges by about 1 meV.", "Each mass is that of one parabolic band with as many holes and the same conductivity or Seebeck coefficient. Those are of the holes alone, and count the undoped crystal's own among them.", "The values without an axis are for grains of all orientations side by side.", "While one sign of carrier conducts, the coefficient depends on how the relaxation time changes with energy, and not on its length. The second set of values has scattering in proportion to the density of states, which in doped crystals missed measurements by more, nearly always falling short, and sometimes had the wrong sign.", "The highest power factor is sought among the dopings of 10¹⁷ to 10²¹ per cm³ that give the coefficient the carriers' own sign, and leave the Fermi level within 0.5 eV of the gap.", "Doping only moves the Fermi level in the static crystal's bands, which is crude at 10²¹ per cm³. Phonon drag and polarons are left out, and whether the crystal can be so doped or so heated isn't calculated.", "The remaining notes are on the crystal's structure and ground state.", "Without spin–orbit coupling, a narrow gap in r²SCAN+rVV10 of a compound of Sb, Te, Hg or Tl can be too wide as well as too narrow."], "caution": "Some of these results are doubtful; see the notes after them.", "structure": {"cell": {"a": 6.385, "c": 11.414}, "sites": [["Al", "2a", 0, 0, 0], ["Al", "2c", 0, 0.5, 0.25], ["Ge", "2b", 0, 0, 0.5], ["Te", "8g", 0.2257, 0.2365, 0.8604]], "relaxed_in": "r²SCAN+rVV10", "starting_structure": "a calculated one from the Open Quantum Materials Database"}, "values": {"net_doping_per_cm3": [1e+18, 1e+19, 1e+20, 1e+21], "seebeck_coefficient_microvolt_per_K": {"300 K": [579, 381, 188, 39], "600 K": [649, 452, 255, 75], "900 K": [392, 482, 291, 101]}, "seebeck_coefficient_with_scattering_by_density_of_states_microvolt_per_K": {"300 K": [546, 349, 162, 32], "600 K": [623, 428, 233, 60], "900 K": [196, 454, 270, 81]}, "seebeck_coefficient_by_axis_microvolt_per_K": {"a": {"300 K": [580, 382, 190, 40], "600 K": [650, 453, 256, 75], "900 K": [393, 483, 292, 101]}, "c": {"300 K": [558, 360, 166, 34], "600 K": [627, 429, 234, 73], "900 K": [364, 468, 279, 106]}}, "conductivity_over_relaxation_time_1e18_per_ohm_m_s": {"300 K": [0.051, 0.51, 5.1, 45], "600 K": [0.049, 0.49, 4.8, 43], "900 K": [0.079, 0.46, 4.6, 41]}, "conductivity_over_relaxation_time_by_axis_1e18_per_ohm_m_s": {"a": {"300 K": [0.071, 0.71, 7.1, 64], "600 K": [0.069, 0.69, 6.8, 62], "900 K": [0.11, 0.66, 6.5, 58]}, "c": {"300 K": [0.01, 0.1, 0.97, 5.8], "600 K": [0.0083, 0.083, 0.79, 5.8], "900 K": [0.013, 0.072, 0.69, 5.7]}}, "undoped_seebeck_coefficient_microvolt_per_K": {"600 K": 118, "900 K": 76}, "undoped_seebeck_coefficient_with_scattering_by_density_of_states_microvolt_per_K": {"600 K": -279, "900 K": -147}, "undoped_seebeck_coefficient_by_axis_microvolt_per_K": {"a": {"600 K": 120, "900 K": 77}, "c": {"600 K": 79, "900 K": 44}}, "undoped_conductivity_over_relaxation_time_1e18_per_ohm_m_s": {"600 K": 0.0021, "900 K": 0.063}, "undoped_conductivity_over_relaxation_time_by_axis_1e18_per_ohm_m_s": {"a": {"600 K": 0.003, "900 K": 0.089}, "c": {"600 K": 0.00037, "900 K": 0.01}}, "undoped_carriers_of_each_sign_per_cm3": {"600 K": 2.3e+16, "900 K": 7.3e+17}, "fermi_level_below_the_valence_band_top_eV": {"300 K": [-0.11, -0.05, 0.02, 0.2], "600 K": [-0.27, -0.15, -0.03, 0.19], "900 K": [-0.43, -0.27, -0.09, 0.18]}, "conductivity_mass_in_electron_masses": {"300 K": [0.55, 0.55, 0.56, 0.63], "600 K": [0.58, 0.58, 0.58, 0.65], "900 K": [0.61, 0.61, 0.62, 0.69]}, "seebeck_mass_in_electron_masses": {"300 K": [1.9, 1.9, 1.9, 1.3], "600 K": [1.7, 1.7, 1.6, 1.3], "900 K": [1.5, 1.5, 1.5, 1.2]}, "highest_power_factor_over_relaxation_time_1e10_W_per_m_K2_s": {"300 K": 18, "600 K": 38, "900 K": 54}, "doping_at_that_power_factor_per_cm3": {"300 K": 2e+20, "600 K": 3e+20, "900 K": 4e+20}, "seebeck_coefficient_at_that_power_factor_microvolt_per_K": {"300 K": 155, "600 K": 166, "900 K": 175}, "gap_of_these_bands_eV": 0.88}, "ground_state": {"method": "r²SCAN+rVV10", "program": "dft", "energy_above_hull_meV_per_atom": 98, "magnetic_order": "none"}, "notes_on_the_results": {"notes": ["The bands are r²SCAN's, corrected by a fit to HSE06's own levels at 53 k-points. Near the edges the fit misses a point that is left out of it by about 1 meV, on average.", "The bands have a gap of 0.88 eV, against a gap of 0.62 eV in r²SCAN with spin–orbit coupling. HSE06 was made self-consistent on a thin k-mesh, which can widen a narrow gap by about 0.05 eV.", "Within 0.3 eV of their top, the valence bands have maxima at a point near k = (0.04, 0.4, 0) (4 valleys, in one spin–orbit branch) and at the zone-boundary point k = (0.5, 0, 0.5) (4 valleys, in one spin–orbit branch, 0.01 eV lower). Here k is in the reciprocal axes of the conventional cell. Valleys with a barrier of under 15 meV between them count as one. Where the coupling parts the spins, a valley that is named for a point may lie beside it.", "The undoped crystal's own electrons and holes change the coefficient by 10 μV/K or more up to 10¹⁸ per cm³ at 900 K, and the second set's often at heavier doping and lower temperature too. Those values hang on the gap, and on giving electrons and holes the same relaxation time.", "The undoped values hang on the gap, and the coefficient above all on the assumption that electrons and holes have the same relaxation time. At 600 and 900 K the two sets disagree even in its sign, so the bands alone don't settle it. At 600 K they hold only for a perfect crystal, since a real one's defects can outnumber so few carriers. At 300 K the gap is too wide for the sums to give them."]}, "run_times": {"this_property": ["r²SCAN single point, 2 runs (7 atoms): 6 s (36 k-points) and 12 s (200 k-points) on 4 vCPUs (AMD EPYC).", "r²SCAN single point with band energies, 2 runs (7 atoms, 5×5×5 k-mesh): 13 s (bands at 88 k-points) and 14 s (bands at 30 k-points) on 4 vCPUs (AMD EPYC).", "r²SCAN+SOC single point with band energies, 7 runs (7 atoms, 75 k-points): from 15 s (bands at 34 k-points) to 50 s (bands at 125 k-points) on 16 vCPUs (Intel Xeon), summing to 2.9 min.", "Gaussian-process model of a hybrid's correction to the bands, 3 runs: 1 s each on 4 vCPUs (Intel Xeon), summing to 3 s.", "HSE06+SOC single point with band energies, 2 runs (7 atoms, 16 k-points, light settings): 2.3 min (bands at 20 k-points) and 7.4 min (bands at 28 k-points) on 16 vCPUs (Intel Xeon).", "BoltzTraP2, band interpolation and Boltzmann transport (7 atoms, 10 bands, 418 irreducible k-points): 4 s on 4 vCPUs (Intel Xeon).", "BoltzTraP2, band interpolation and search for valleys (7 atoms, 10 bands, 418 irreducible k-points): 2 s on 4 vCPUs (Intel Xeon).", "Together these used 3.4 vCPU-hours."]}}